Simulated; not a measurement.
{"formula": "SrIrGe3", "space_group": "I4mm", "property": "Raman spectrum", "method": {"name": "harmonic modes at Γ, from force constants by perturbation theory in r²SCAN", "program": "The DFT code, with our own scripts for the modes and their symmetries", "known_error": "In our tests on 8 metals, half of 23 measured Raman lines were met within 2.1%, but three were 13 to 15% off."}, "notes": ["Only a few kinds of bond are examined in naming a mode's motion, so it may also stretch others.", "The lines' areas aren't calculated.", "The k-points can move a metal's low modes far: in our tests a denser mesh raised one by half in one metal, and made a large imaginary one real in another.", "The values leave out spin–orbit coupling."], "caution": "Some of these results are doubtful; see the notes after them.", "structure": {"cell": {"a": 4.48, "c": 10.097}, "sites": [["Sr", "2a", 0, 0, 0], ["Ir", "2a", 0, 0, 0.3499], ["Ge", "2a", 0, 0, 0.5879], ["Ge", "4b", 0, 0.5, 0.2462]], "relaxed_in": "r²SCAN", "starting_structure": "a calculated one from the Materials Project"}, "values": {"lines_allowed_by_symmetry": 8, "strongest_line_cm-1": null, "strongest_line_percent_of_area": null, "strongest_line_efficiency_1e-9_per_cm_per_sr": null, "total_efficiency_1e-9_per_cm_per_sr": null, "lines": [{"frequency_cm-1": 99, "symmetry": "E", "kinetic_energy_and_motion": "Ge 36%, Ir 33%, Sr 31%"}, {"frequency_cm-1": 120, "symmetry": "E", "kinetic_energy_and_motion": "Ge 77%, Sr 16%"}, {"frequency_cm-1": 127, "symmetry": "A1", "kinetic_energy_and_motion": "Sr 72%, Ir 19%"}, {"frequency_cm-1": 148, "symmetry": "B1", "kinetic_energy_and_motion": "Ge 100%"}, {"frequency_cm-1": 149, "symmetry": "E", "kinetic_energy_and_motion": "Ge 64%, Sr 35%"}, {"frequency_cm-1": 202, "symmetry": "A1", "kinetic_energy_and_motion": "Ge 70%, Ir 19%"}, {"frequency_cm-1": 223, "symmetry": "A1", "kinetic_energy_and_motion": "Ge 76%, Ir 23%; stretches Ir–Ge"}, {"frequency_cm-1": 235, "symmetry": "E", "kinetic_energy_and_motion": "Ge 79%, Ir 21%; stretches Ir–Ge"}], "optical_modes_by_where_symmetry_allows_them": {"Raman": "B1", "Raman and infrared": "3A1 + 4E"}}, "ground_state": {"method": "r²SCAN", "program": "dft", "energy_above_hull_meV_per_atom": 0, "magnetic_order": "none"}, "notes_on_the_results": {"notes": ["In r²SCAN the crystal has no gap, so any laser would be in resonance.", "A separate calculation of its harmonic spectrum, by frozen waves, found no imaginary mode at its own wavevectors."]}, "run_times": {"this_property": ["r²SCAN DFPT Γ-point phonons with their ground state (5 atoms, 864 k-points): 2.7 min on 16 vCPUs (AMD EPYC)."]}}